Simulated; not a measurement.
{"material": "amorphous SiO₂/largely crystalline HfO₂ with an oxide layer of 75% Pb and 25% Th", "family": "dipole layers between amorphous silica and largely crystalline hafnia", "design": {"dopant": "Pb", "codopant": "Th", "share": 25}, "added_cations_1e14_per_cm2": {"Pb": 5.44, "Th": 1.81}, "method": "Learned potentials made this structure. NEP89 quenched the two films, and PET-MAD relaxed them, and then, with every mass set to 25 u, melted the middle of the stack at 5000 K, held it at 3200 K for 4.5 ps, cooled it to 1400 K in 9 ps and then to 100 K, and relaxed it. r²SCAN at 500 eV (PAW, Γ point, dipole correction) then relaxed it for up to 12 steps, towards 0.12 eV/Å. Atoms tagged 0 stayed where the potentials put them, and those tagged 2 moved as one body. The undoped stacks' and crystalline oxides' values were calculated beforehand in the DFT code, with the same PAW files. A threshold shift is the vacuum step of a blank, which is the same stack with a layer of HfO₂, less this stack's.", "check_against_measurements": "This method missed its check: for six elements, differences between mean shifts were 0.32 V off, where 0.25 was allowed and predicting no change gives 0.44. That supports a large change's direction, and not its size. The other quantities are unchecked. No measured shift was compared for Pb. No measured shift was compared for Th.", "limits": "There is no silicon channel, gate metal or fixed charge, and the layer was put at the interface by hand. The potentials have no explicit long-range electrostatics. PET-MAD's energies favour large dipoles more than r²SCAN's do, so it probably exaggerates differences between layers. The slab's free faces can set its gap. The melt's height is fixed by an assumed volume for each oxide, which the added thickness mostly repeats.", "note": "This is one small glass. Its step scatters from glass to glass by 0.6 to 1.2 V, depending on the layer, so only the mean of many is a prediction. A state's shares are as the DFT code divides it among the atoms, and another division would give other shares.", "zero_of_the_shifts": "The blank only adds HfO₂ to HfO₂, which should shift nothing, yet its vacuum step lies 0.26 ± 0.05 V from that of the stack with no layer, for an unknown cause. So the zero of these shifts is unsure by about that much, and those from the blank were mostly more negative than the measured ones.", "threshold_shift_of_all_cells_V": {"mean": -0.705, "standard_error": 0.078, "cells": 128, "mean_from_the_stack_with_no_layer": -0.44}, "r2SCAN": {"vacuum_step_hafnia_less_silica_eV": -2.279, "slab_gap_eV": 3.318, "highest_filled_state_shares": {"O": 0.89, "Si": 0.04, "Hf": 0.0, "Pb": 0.07, "Th": 0.0}, "lowest_empty_state_shares": {"O": 0.37, "Si": 0.01, "Hf": 0.05, "Pb": 0.54, "Th": 0.04}, "threshold_shift_V": 0.599, "largest_force_left_eV_per_angstrom": 0.049, "dopants": {"Pb": {"effective_coordination_number": 3.27, "oxygen_bond_angstrom": 2.313, "share_of_its_oxygens_on_Si": 0.5, "share_of_its_oxygens_on_Hf": 0.56}, "Th": {"effective_coordination_number": 5.75, "oxygen_bond_angstrom": 2.344, "share_of_its_oxygens_on_Si": 0.23, "share_of_its_oxygens_on_Hf": 0.92}}, "Si_O_Si_bridges": 42, "oxygens_on_one_Si": 12, "O_O_bonds": 0}, "structure_from_the_learned_potentials": {"cell_angstrom": [10.5, 10.5, 30.0], "elements": "O O Si O O Si O Si Si O O O Si O O O O O O O O O O Si O O O O O Si Si O Si Si O O O O Si O O O O Si Si O Si Si Si O O Si Si O Si O O O Si O O O Si O Si O O Si O O O Si O O Hf O O O Hf O Hf O O O O O O Hf O O Hf O O O O O Hf O Hf O Hf O Hf O Hf Hf O Hf Hf Hf O Hf O O Hf O O Hf O Hf O Hf O O O O O O O O Hf Hf O Hf O O O O Hf O Hf O O O O Pb Pb Pb O O O O O Pb Th Pb O Pb Th O O O", "tags": "101110010000011110111100011001100101111000100010100000101101001000011010121221211211122112111121122211222212222121212122112212211112111222211212111111111111111111", "positions_angstrom": [[6.916, 7.501, 11.756], [4.267, 9.809, 8.961], [2.919, 1.408, 11.882], [2.13, 8.8, 13.379], [2.982, 1.914, 19.468], [1.011, 0.326, 6.914], [6.202, 9.382, 7.041], [7.473, 0.17, 12.076], [4.406, 6.244, 7.383], [1.91, 1.123, 5.812], [3.037, 5.492, 7.773], [6.726, 3.792, 5.353], [10.164, 8.204, 6.801], [1.172, 6.512, 10.086], [8.515, 0.68, 13.177], [3.728, 0.118, 12.432], [8.366, 3.261, 11.813], [7.624, 4.59, 7.771], [2.544, 9.067, 10.709], [4.479, 8.071, 12.532], [1.493, 1.489, 12.767], [2.625, 1.107, 10.31], [8.337, 10.475, 8.031], [10.288, 6.881, 9.343], [7.386, 8.302, 9.08], [1.91, 4.014, 9.513], [8.32, 9.59, 11.147], [5.408, 3.419, 7.635], [9.9, 5.67, 8.337], [3.221, 9.05, 12.228], [6.05, 8.226, 12.973], [10.489, 1.35, 7.619], [3.357, 1.663, 6.339], [1.55, 5.048, 10.726], [8.288, 2.269, 6.699], [0.337, 4.457, 11.542], [2.877, 5.233, 11.678], [0.796, 0.33, 17.173], [7.894, 8.118, 10.607], [9.252, 4.658, 5.849], [2.946, 2.609, 7.62], [0.332, 9.541, 6.188], [10.203, 10.113, 14.985], [2.288, 4.052, 7.948], [7.985, 3.82, 6.381], [8.599, 2.178, 9.335], [7.632, 2.642, 10.582], [4.647, 9.438, 7.42], [2.787, 10.186, 9.514], [0.233, 6.815, 6.166], [1.908, 10.267, 8.138], [6.268, 4.406, 8.624], [8.918, 1.454, 7.938], [4.84, 5.424, 6.017], [3.305, 4.213, 12.864], [10.433, 8.205, 8.415], [2.071, 1.886, 15.332], [6.506, 3.714, 10.035], [7.622, 9.087, 7.695], [9.186, 7.138, 10.519], [4.16, 0.255, 6.567], [5.475, 5.844, 8.591], [1.236, 2.496, 14.095], [4.175, 7.852, 7.173], [10.364, 5.351, 6.804], [8.543, 8.26, 6.642], [1.026, 4.237, 6.947], [0.329, 9.446, 16.336], [3.306, 3.716, 17.426], [4.233, 2.712, 5.423], [6.856, 1.285, 11.089], [5.255, 3.833, 6.038], [6.4, 7.774, 14.496], [6.65, 0.763, 24.587], [6.794, 2.615, 20.544], [6.653, 4.263, 24.597], [1.399, 0.761, 24.587], [8.168, 9.403, 18.82], [2.694, 9.504, 24.218], [5.391, 5.934, 19.025], [6.894, 6.024, 20.371], [9.42, 2.511, 22.828], [8.8, 1.907, 17.078], [5.549, 2.581, 18.956], [7.98, 0.963, 20.412], [9.092, 7.763, 24.639], [6.698, 6.01, 22.635], [4.183, 4.277, 19.147], [5.544, 4.281, 21.0], [6.695, 9.513, 22.63], [1.504, 5.976, 20.421], [0.594, 0.795, 20.9], [9.616, 8.492, 16.962], [5.544, 7.802, 20.87], [6.699, 2.52, 22.633], [2.903, 6.142, 18.725], [2.208, 2.002, 17.301], [1.447, 6.007, 22.635], [2.697, 2.507, 24.221], [6.651, 7.764, 24.588], [4.215, 7.772, 19.228], [7.149, 2.773, 14.784], [7.946, 9.51, 24.213], [4.167, 9.506, 22.828], [0.033, 0.761, 23.113], [7.947, 2.509, 24.217], [7.935, 4.21, 19.968], [7.947, 6.01, 24.22], [2.696, 6.005, 24.222], [0.032, 7.76, 23.114], [3.84, 7.757, 24.645], [8.488, 1.419, 15.113], [3.845, 4.256, 24.647], [5.489, 0.7, 20.937], [5.281, 7.758, 23.117], [7.323, 10.335, 15.911], [4.169, 6.008, 22.834], [6.954, 9.503, 20.478], [1.399, 7.757, 24.59], [0.036, 4.26, 23.118], [0.276, 4.291, 21.008], [1.603, 9.318, 20.591], [9.091, 0.758, 24.638], [9.418, 9.511, 22.822], [3.792, 0.774, 17.178], [3.839, 0.752, 24.64], [1.449, 2.517, 22.634], [0.313, 9.306, 19.134], [0.626, 2.664, 18.654], [3.217, 9.667, 19.455], [4.526, 0.685, 19.042], [5.286, 4.26, 23.121], [2.767, 7.6, 20.726], [1.439, 2.692, 20.545], [1.955, 3.925, 13.782], [4.172, 2.51, 22.834], [1.445, 9.508, 22.631], [9.095, 4.258, 24.641], [5.281, 0.758, 23.115], [5.701, 9.434, 18.815], [9.479, 7.764, 19.185], [1.402, 4.26, 24.595], [2.778, 4.306, 20.552], [9.419, 6.01, 22.831], [6.329, 9.824, 12.831], [3.579, 9.637, 15.43], [2.717, 6.434, 16.466], [9.183, 4.541, 18.027], [7.894, 6.616, 18.407], [4.493, 4.722, 13.796], [0.251, 7.675, 20.996], [8.079, 7.716, 20.728], [4.448, 7.876, 17.093], [0.106, 9.808, 12.804], [7.049, 8.478, 16.709], [5.76, 4.224, 15.459], [0.144, 6.103, 18.89], [9.322, 4.663, 13.021], [9.607, 0.788, 18.73], [3.695, 2.774, 12.166], [10.163, 2.651, 14.411], [1.708, 8.58, 16.241]]}, "structure_after_r2SCAN": {"cell_angstrom": [10.5, 10.5, 30.0], "elements": "O O Si O O Si O Si Si O O O Si O O O O O O O O O O Si O O O O O Si Si O Si Si O O O O Si O O O O Si Si O Si Si Si O O Si Si O Si O O O Si O O O Si O Si O O Si O O O Si O O Hf O O O Hf O Hf O O O O O O Hf O O Hf O O O O O Hf O Hf O Hf O Hf O Hf Hf O Hf Hf Hf O Hf O O Hf O O Hf O Hf O Hf O O O O O O O O Hf Hf O Hf O O O O Hf O Hf O O O O Pb Pb Pb O O O O O Pb Th Pb O Pb Th O O O", "tags": "101110010000011110111100011001100101111000100010100000101101001000011010121221211211122112111121122211222212222121212122112212211112111222211212111111111111111111", "positions_angstrom": [[6.883, 7.48, 11.688], [4.267, 9.809, 8.961], [2.947, 1.463, 11.815], [2.059, 8.752, 13.261], [3.121, 1.93, 19.18], [1.011, 0.326, 6.914], [6.202, 9.382, 7.041], [7.452, 0.177, 12.016], [4.406, 6.244, 7.383], [1.91, 1.123, 5.812], [3.037, 5.492, 7.773], [6.726, 3.792, 5.353], [10.164, 8.204, 6.801], [1.184, 6.532, 10.066], [8.504, 0.717, 13.087], [3.659, 0.129, 12.406], [8.387, 3.277, 11.779], [7.624, 4.59, 7.771], [2.5, 9.098, 10.649], [4.446, 8.092, 12.456], [1.473, 1.626, 12.583], [2.706, 1.156, 10.243], [8.337, 10.475, 8.031], [10.288, 6.881, 9.343], [7.386, 8.302, 9.08], [1.891, 4.008, 9.508], [8.311, 9.581, 11.124], [5.408, 3.419, 7.635], [9.9, 5.67, 8.337], [3.17, 9.056, 12.158], [6.019, 8.229, 12.873], [10.489, 1.35, 7.619], [3.357, 1.663, 6.339], [1.568, 5.07, 10.698], [8.288, 2.269, 6.699], [0.364, 4.506, 11.551], [2.928, 5.258, 11.595], [0.868, 0.353, 16.922], [7.898, 8.107, 10.586], [9.252, 4.658, 5.849], [2.946, 2.609, 7.62], [0.332, 9.541, 6.188], [10.289, 10.148, 14.756], [2.288, 4.052, 7.948], [7.985, 3.82, 6.381], [8.599, 2.178, 9.335], [7.626, 2.652, 10.563], [4.647, 9.438, 7.42], [2.797, 10.218, 9.486], [0.233, 6.815, 6.166], [1.908, 10.267, 8.138], [6.268, 4.406, 8.624], [8.918, 1.454, 7.938], [4.84, 5.424, 6.017], [3.366, 4.266, 12.796], [10.433, 8.205, 8.415], [2.085, 1.905, 15.102], [6.505, 3.729, 10.039], [7.622, 9.087, 7.695], [9.19, 7.127, 10.524], [4.16, 0.255, 6.567], [5.475, 5.844, 8.591], [1.239, 2.598, 13.922], [4.175, 7.852, 7.173], [10.364, 5.351, 6.804], [8.543, 8.26, 6.642], [1.026, 4.237, 6.947], [0.42, 9.456, 16.078], [3.446, 3.71, 17.109], [4.233, 2.712, 5.423], [6.831, 1.301, 11.048], [5.255, 3.833, 6.038], [6.415, 7.765, 14.377], [6.78, 0.767, 24.268], [6.912, 2.632, 20.212], [6.783, 4.266, 24.278], [1.529, 0.765, 24.268], [8.305, 9.43, 18.571], [2.824, 9.507, 23.899], [5.496, 5.935, 18.716], [7.025, 6.036, 20.026], [9.55, 2.514, 22.508], [8.864, 2.08, 16.942], [5.674, 2.575, 18.628], [8.092, 0.976, 20.134], [9.221, 7.766, 24.32], [6.828, 6.013, 22.316], [4.292, 4.276, 18.846], [5.668, 4.277, 20.681], [6.825, 9.516, 22.31], [1.611, 5.971, 20.099], [0.707, 0.801, 20.58], [9.708, 8.494, 16.692], [5.666, 7.807, 20.558], [6.829, 2.523, 22.314], [3.012, 6.1, 18.447], [2.313, 2.01, 17.034], [1.577, 6.011, 22.316], [2.827, 2.51, 23.902], [6.781, 7.768, 24.269], [4.309, 7.759, 18.925], [7.132, 2.842, 14.672], [8.076, 9.513, 23.894], [4.297, 9.509, 22.508], [0.163, 0.764, 22.794], [8.077, 2.512, 23.898], [8.054, 4.213, 19.608], [8.077, 6.013, 23.901], [2.825, 6.008, 23.903], [0.162, 7.763, 22.795], [3.97, 7.76, 24.326], [8.496, 1.528, 14.971], [3.975, 4.259, 24.328], [5.603, 0.707, 20.626], [5.411, 7.761, 22.798], [7.473, 10.424, 15.805], [4.299, 6.011, 22.515], [7.065, 9.496, 20.182], [1.528, 7.76, 24.271], [0.166, 4.264, 22.798], [0.394, 4.294, 20.698], [1.723, 9.319, 20.277], [9.221, 0.761, 24.319], [9.548, 9.515, 22.503], [3.884, 0.766, 16.892], [3.969, 0.755, 24.321], [1.579, 2.52, 22.315], [0.435, 9.298, 18.831], [0.74, 2.706, 18.359], [3.353, 9.69, 19.193], [4.66, 0.688, 18.729], [5.416, 4.263, 22.802], [2.87, 7.602, 20.408], [1.574, 2.707, 20.24], [2.006, 4.019, 13.706], [4.301, 2.513, 22.515], [1.575, 9.512, 22.312], [9.224, 4.262, 24.322], [5.41, 0.761, 22.796], [5.823, 9.426, 18.497], [9.608, 7.75, 18.877], [1.532, 4.263, 24.276], [2.899, 4.306, 20.264], [9.549, 6.014, 22.512], [6.299, 9.827, 12.752], [3.682, 9.596, 15.243], [2.721, 6.418, 16.175], [9.329, 4.446, 17.636], [7.965, 6.674, 18.103], [4.538, 4.827, 13.719], [0.368, 7.673, 20.686], [8.206, 7.706, 20.441], [4.456, 7.862, 16.832], [0.138, 9.905, 12.585], [7.169, 8.502, 16.498], [5.815, 4.354, 15.373], [0.272, 6.113, 18.563], [9.284, 4.757, 12.928], [9.718, 0.782, 18.484], [3.76, 2.8, 12.15], [10.175, 2.773, 14.277], [1.792, 8.586, 16.056]]}, "run_times": ["melt and quench of 2 cells with the learned potential PET-MAD, 64 runs (162 atoms): 2,107 to 6,017 s each on 4 vCPUs (AMD EPYC, Intel Xeon).", "r²SCAN relaxation, 128 runs (162 atoms): 150 to 1,161 s each on 16 vCPUs (AMD EPYC, Intel Xeon).", "HSE06 single point, 4 runs (162 atoms): 513 to 1,019 s each on 16 vCPUs (AMD EPYC, Intel Xeon)."]}